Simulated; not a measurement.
{"property": "binding energies and charge levels of a defect pair", "host": "4H-SiC", "formula": "SiC", "space_group": "P6_3mc", "defect": "S on a site of C next to an interstitial C", "symbol": "S_C–C_i", "method": "The defects' values and the gaps are calculated by DFT, and not measured. The main ones are the hybrid HSE06's, with r²SCAN's beside them where those were obtained. The program is the DFT code, a plane-wave PAW code, at 420 eV, with one mean-value k-point in each supercell. In every functional the cell is held at r²SCAN's lattice, and the host's sites and the distances between them are r²SCAN's. At each charge r²SCAN relaxed many starts in the small cell (sites, bonds made or broken, spins and random moves), and the best of those in the main cell. HSE06 then relaxed the best few at the charges that might be stable, with further starts where a carrier might settle on one atom. In the main cell the lowest states' energies add r²SCAN's change from that k-point to a 2×2×2 mesh. Charged cells have Kumagai and Oba's correction (Phys. Rev. B 89, 195205), by our own code, with the static permittivity. Band edges are the perfect crystal's in the same functional, a hybrid's from a coarse mesh plus r²SCAN's change to a fine one, and they aren't shifted to the measured gap. As a check of the size, r²SCAN's lowest structures were relaxed again in the large cell. There is no spin–orbit coupling, dispersion term or vibrational energy. Each run's spin is collinear and fixed. Open shells with no net spin were tried only on dangling bonds in a covalent crystal, or where some moments had turned over by themselves. Holes on separate anions were mostly tried only with parallel spins, so their net spin is undecided.", "known_error": "Against 60 measured levels of pairs, most of them in Si and none a deep one in an oxide, this method's HSE06 missed by 0.09 eV on average and by at most 0.42, so close levels or spins may be in the wrong order, and 14 of the 60 came out metastable or at or beyond a band's edge. Against 18 measured binding energies HSE06 missed by 0.21 eV on average and by at most 0.74, nearly always binding too strongly. Other functionals' values weren't checked against measurements. Levels in wide-gap oxides and nitrides are probably less sure, since they move with the share of exact exchange. The large cell moved about 95% of r²SCAN's levels and bindings by 0.09 eV or less, though it tends to move a layered host's further. Searching 61 defects again, with three times the random moves, found a lower state in HSE06 for 5 of them, by 0.2 to 0.5 eV, and at 7 of 183 stable charges.", "definitions": "The two parts are nearest neighbours of their kinds of site, and an interstitial lies beside its partner or on an atom beside it. A binding energy is the separate parts' energy less the pair's, so it's positive where they attract. At a fixed charge the parts share it in the cheapest way that their counted states allow, which may leave a hole (h⁺) or an electron (e⁻) to the crystal. At a given Fermi level each has its own stable charge, and electrons come and go at that level. A neutral defect is the lowest of its neutral state and its charged ones with their carriers given to the crystal, at the band's edge or self-trapped. Each charge has the lowest sites, shape and spin that were found for it, so a level may join states on unlike sites. Levels are thermodynamic. Stable charges, structures and unlabelled values are HSE06's. A level at or just beyond an edge is of a localised state, and may lie inside the real gap, above all where HSE06's is too narrow. Another functional's values are for the same charges, from its own valence band, and may lie outside its own gap. They're left out where no such state was obtained in it, or its lowest isn't counted. A state isn't counted if a carrier has over 30% of its weight spread on the far half of the atoms, so shallow, hydrogen-like levels are missing, and such a donor or acceptor shows as charged across the gap. Nor is one in which the host breaks down at an extreme charge, by joining its anions with more holes than the parts bring or by further atoms leaving their sites, though most that have a milder charge's shape do count, as do most pairs with v_O at +2. Such states weren't searched in full. A state's energy is its cell's less the perfect cell's, with its electrons exchanged at the valence band's top and no reservoir for its atoms. Its nearest atoms are in Å from its middle. An atom's moment is the spin in its share of the cell, which can be a neighbour's dangling bond's. A small v is a vacancy.", "notes_with_values_in_HSE06_unless_they_name_another_method": ["Some of these results are doubtful; see the notes after them."], "band_gap_eV": {"HSE06": 3.14, "r2SCAN": 2.6}, "binding_energies": {"at_fixed_charge": [{"reaction": "S_C(+2) + C_i(+1) → S_C–C_i(+3)", "binding_eV": {"HSE06": -1.7, "r2SCAN": -1.79, "r2SCAN_in_the_large_cell": -1.73}}, {"reaction": "S_C(+2) + C_i(0) → S_C–C_i(+2)", "binding_eV": {"HSE06": -0.64, "r2SCAN": -0.86, "r2SCAN_in_the_large_cell": -0.86}}, {"reaction": "S_C(+2) + C_i(-1) → S_C–C_i(+1)", "binding_eV": {"HSE06": 1.14, "r2SCAN": 1.07, "r2SCAN_in_the_large_cell": 1.1}}, {"reaction": "S_C(+1) + C_i(-1) → S_C–C_i(0)", "binding_eV": {"HSE06": 2.69, "r2SCAN": 2.39, "r2SCAN_in_the_large_cell": 2.39}}, {"reaction": "S_C(0) + C_i(-1) → S_C–C_i(-1)", "binding_eV": {"HSE06": 2.43, "r2SCAN": 2.23, "r2SCAN_in_the_large_cell": 2.26}}], "by_fermi_level_in_HSE06": [{"fermi_level": "the valence band's top", "reaction": "S_C(+2) + C_i(+2) + e⁻ → S_C–C_i(+3)", "binding_eV": {"HSE06": -2.69}}, {"fermi_level": "mid-gap", "reaction": "S_C(+2) + C_i(0) + 2 e⁻ → S_C–C_i(0)", "binding_eV": {"HSE06": 0.72}}, {"fermi_level": "the conduction band's bottom", "reaction": "S_C(0) + C_i(-2) → S_C–C_i(-1) + e⁻", "binding_eV": {"HSE06": 2.07}}], "between_neutral_defects_in_HSE06": {"binding_eV": {"HSE06": 2.92}, "with_their_carriers_in_the_crystal": []}}, "stable_charges_in_HSE06": [3, 2, 1, 0, -1], "charge_transition_levels": [{"transition": "(+3/+2)", "above_valence_band_eV": {"HSE06": 0.51, "r2SCAN": 0.22, "r2SCAN_in_the_large_cell": 0.24}, "below_conduction_band_in_HSE06_eV": 2.63}, {"transition": "(+2/+1)", "above_valence_band_eV": {"HSE06": 0.76, "r2SCAN": 0.25, "r2SCAN_in_the_large_cell": 0.27}, "below_conduction_band_in_HSE06_eV": 2.38}, {"transition": "(+1/0)", "above_valence_band_eV": {"HSE06": 1.02, "r2SCAN": 0.77, "r2SCAN_in_the_large_cell": 0.79}, "below_conduction_band_in_HSE06_eV": 2.12}, {"transition": "(0/-1)", "above_valence_band_eV": {"HSE06": 3.03, "r2SCAN": 2.51, "r2SCAN_in_the_large_cell": 2.46}, "below_conduction_band_in_HSE06_eV": 0.11}], "parts_alone": {"S_C": {"stable_charges_in_HSE06": [2, 1, 0], "charge_transition_levels": [{"transition": "(+2/+1)", "above_valence_band_eV": {"HSE06": 2.57, "r2SCAN": 2.08, "r2SCAN_in_the_large_cell": 2.08}, "below_conduction_band_in_HSE06_eV": 0.57}, {"transition": "(+1/0)", "above_valence_band_eV": {"HSE06": 2.77, "r2SCAN": 2.35, "r2SCAN_in_the_large_cell": 2.34}, "below_conduction_band_in_HSE06_eV": 0.37}]}, "C_i": {"stable_charges_in_HSE06": [2, 1, 0, -1, -2], "charge_transition_levels": [{"transition": "(+2/+1)", "above_valence_band_eV": {"HSE06": 0.99, "r2SCAN": 0.63, "r2SCAN_in_the_large_cell": 0.63}, "below_conduction_band_in_HSE06_eV": 2.15}, {"transition": "(+1/0)", "above_valence_band_eV": {"HSE06": 1.56, "r2SCAN": 1.15, "r2SCAN_in_the_large_cell": 1.11}, "below_conduction_band_in_HSE06_eV": 1.58}, {"transition": "(0/-1)", "above_valence_band_eV": {"HSE06": 2.54, "r2SCAN": 2.18, "r2SCAN_in_the_large_cell": 2.23}, "below_conduction_band_in_HSE06_eV": 0.6}, {"transition": "(-1/-2)", "above_valence_band_eV": {"HSE06": 2.78, "r2SCAN": 2.41, "r2SCAN_in_the_large_cell": 2.27}, "below_conduction_band_in_HSE06_eV": 0.36}]}}, "states": [{"method": "HSE06, with r²SCAN's change to the finer mesh in its energy", "charge": 6, "stable_for_fermi_levels_eV": null, "net_spin_μB": 0, "structure": "One S lies on a 4-fold site of C, with 4 Si at 2.17 to 2.22 Å. One C lies between the sites, with 3 C at 1.46 to 1.48 Å and 3 Si at 2.16 to 2.19 Å. Those two atoms are 3.06 Å apart.", "energy_eV": {"HSE06": -895.576}, "of_which_Kumagai_Oba_correction_eV": 6.296}, {"method": "HSE06, with r²SCAN's change to the finer mesh in its energy", "charge": 5, "stable_for_fermi_levels_eV": null, "net_spin_μB": 1, "structure": "One S lies on a 4-fold site of C, with 4 Si at 2.17 to 2.21 Å. One C lies between the sites, with 3 C at 1.54 to 1.55 Å and 3 Si at 2.15 to 2.16 Å. Those two atoms are 3.02 Å apart. Its largest moments, in μB, are 0.43 on C.", "energy_eV": {"HSE06": -896.402}, "of_which_Kumagai_Oba_correction_eV": 4.505}, {"method": "HSE06, with r²SCAN's change to the finer mesh in its energy", "charge": 4, "stable_for_fermi_levels_eV": null, "net_spin_μB": 0, "structure": "One S lies on a 4-fold site of C, with 4 Si at 2.16 to 2.21 Å. One C lies between the sites, with 3 C at 1.64 to 1.66 Å and 3 Si at 2.21 to 2.23 Å. Those two atoms are 2.84 Å apart.", "energy_eV": {"HSE06": -896.751}, "of_which_Kumagai_Oba_correction_eV": 3.02}, {"method": "HSE06, with r²SCAN's change to the finer mesh in its energy", "charge": 3, "stable_for_fermi_levels_eV": [0.0, 0.51], "net_spin_μB": 1, "structure": "One Si lies between the sites, with 4 C at 1.72 to 2.03 Å and 2 Si at 2.44 Å. One S lies on a 4-fold site of C, with 1 C at 1.72 Å and 3 Si at 2.17 to 2.36 Å. One C lies 0.82 Å from a 4-fold site of Si, with 1 C at 1.44 Å, 1 S at 1.72 Å and 1 Si at 1.72 Å. Its largest moments, in μB, are 0.53 on C.", "energy_eV": {"HSE06": -896.949}, "of_which_Kumagai_Oba_correction_eV": 1.785, "nearest_atoms": ["Si 0.00 -0.69 -1.26", "S 0.01 0.04 1.43", "C -0.01 0.65 -0.18", "C 0.02 1.91 -0.86", "C 1.70 -1.25 -1.07", "C -1.70 -1.27 -1.07", "C 0.01 -0.20 -3.23", "Si -1.78 0.90 2.30", "Si 1.81 0.90 2.30", "Si 0.00 -2.19 2.20", "Si -1.70 -1.16 -2.94", "Si 1.71 -1.16 -2.94", "Si -1.60 2.63 -0.29", "Si 1.63 2.65 -0.29"], "next_state_found": {"method": "HSE06", "higher_by_eV": {"HSE06": 0.55}, "net_spin_μB": 1, "structure": "One S lies on a 4-fold site of C, with 4 Si at 2.15 to 2.19 Å and 1 C at 2.33 Å. One C lies between the sites, with 2 C at 1.58 Å and 3 Si at 1.99 to 2.18 Å. Those two atoms are 2.33 Å apart. Its largest moments, in μB, are 0.51 on C."}}, {"method": "HSE06, with r²SCAN's change to the finer mesh in its energy", "charge": 2, "stable_for_fermi_levels_eV": [0.51, 0.76], "net_spin_μB": 0, "structure": "One Si lies between the sites, with 3 C at 1.78 to 1.99 Å, 1 S at 2.02 Å and 2 Si at 2.42 Å. One S lies 0.97 Å from a 4-fold site of Si, with 2 C at 1.75 to 1.78 Å and 3 Si at 2.02 to 2.45 Å. Those two atoms are 2.02 Å apart.", "energy_eV": {"HSE06": -896.441}, "of_which_Kumagai_Oba_correction_eV": 0.916, "nearest_atoms": ["Si 0.21 -0.64 -0.75", "S -0.21 0.64 0.75", "C 0.28 0.07 2.33", "C 0.27 2.01 -0.28", "C 1.91 -1.10 -0.49", "C -1.50 -1.21 -0.57", "C 0.24 -0.13 -2.67", "Si -1.50 -1.09 -2.40", "Si 1.96 -1.06 -2.36", "Si -1.36 0.90 2.90", "Si -1.37 2.75 0.30"], "next_state_found": {"method": "HSE06, with r²SCAN's change to the finer mesh in its energy", "higher_by_eV": {"HSE06": 0.14}, "net_spin_μB": 0, "structure": "One S lies on a 4-fold site of C, with 1 C at 1.77 Å and 3 Si at 2.15 to 2.32 Å. One C lies between the sites, with 1 C at 1.51 Å, 2 Si at 1.74 to 2.12 Å and 1 S at 1.77 Å. Those two atoms are 1.77 Å apart. Of the host's other atoms, these have drawn together: Si–Si from 3.08 to 2.47 Å, Si–Si from 3.08 to 2.53 Å and Si–C from 3.15 to 2.14 Å. Of the host's other atoms, these have drawn apart: Si–C from 1.88 to 2.53 Å."}}, {"method": "HSE06, with r²SCAN's change to the finer mesh in its energy", "charge": 1, "stable_for_fermi_levels_eV": [0.76, 1.02], "net_spin_μB": 1, "structure": "One S lies on a 4-fold site of C, with 4 Si at 2.14 to 2.20 Å and 1 C at 2.68 Å. One C lies between the sites, with 1 C at 1.42 Å and 2 Si at 1.73 to 1.97 Å. Those two atoms are 2.68 Å apart. Of the host's other atoms, these have drawn apart: Si–C from 1.89 to 2.81 Å. Its largest moments, in μB, are 0.52 on C.", "energy_eV": {"HSE06": -895.683}, "of_which_Kumagai_Oba_correction_eV": 0.294, "nearest_atoms": ["S -0.24 -1.05 0.80", "C 0.24 1.05 -0.80", "C -0.57 0.61 -1.87", "Si 1.73 1.93 -0.91", "Si -0.08 1.11 1.14", "Si -1.99 -2.03 1.54", "Si 1.58 -1.98 1.52", "Si -0.31 -1.11 -1.39", "Si -1.89 1.68 -1.10", "C 1.63 1.89 0.97"], "next_state_found": {"method": "HSE06, with r²SCAN's change to the finer mesh in its energy", "higher_by_eV": {"HSE06": 0.13}, "net_spin_μB": 1, "structure": "One S lies 0.81 Å from a 4-fold site of C, with 1 C at 1.63 Å and 3 Si at 2.02 to 2.58 Å. Of the host's other atoms, these have drawn apart: Si–C from 1.88 to 2.93 Å and Si–C from 1.89 to 2.99 Å. Its largest moments, in μB, are 0.62 on C."}}, {"method": "HSE06, with r²SCAN's change to the finer mesh in its energy", "charge": 0, "stable_for_fermi_levels_eV": [1.02, 3.03], "net_spin_μB": 0, "structure": "One S lies between the sites, with 1 C at 1.69 Å and 4 Si at 1.96 to 2.57 Å. Of the host's other atoms, these have drawn apart: Si–C from 1.88 to 3.18 Å.", "energy_eV": {"HSE06": -894.663}, "of_which_Kumagai_Oba_correction_eV": 0, "nearest_atoms": ["S 0.00 0.00 0.00", "C 1.69 0.04 -0.15", "Si -0.91 -1.49 0.88", "Si 1.25 1.72 0.67", "C -2.23 -0.31 0.08", "Si 1.25 -0.21 -1.97", "C -0.40 2.52 0.05", "Si -1.96 1.52 0.67"], "next_state_found": {"method": "HSE06, with r²SCAN's change to the finer mesh in its energy", "higher_by_eV": {"HSE06": 0.12}, "net_spin_μB": 0, "structure": "One S lies between the sites, with 1 C at 1.68 Å and 3 Si at 1.96 to 2.33 Å. Of the host's other atoms, these have drawn apart: C–Si from 1.89 to 3.32 Å."}}, {"method": "HSE06, with r²SCAN's change to the finer mesh in its energy", "charge": -1, "stable_for_fermi_levels_eV": [3.03, 3.14], "net_spin_μB": 1, "structure": "One S lies between the sites, with 1 C at 1.71 Å and 4 Si at 2.00 to 2.57 Å. Of the host's other atoms, these have drawn together: Si–Si from 3.08 to 2.56 Å and Si–Si from 3.08 to 2.54 Å. Of the host's other atoms, these have drawn apart: Si–C from 1.88 to 3.28 Å. Its largest moments, in μB, are 0.25 on Si.", "energy_eV": {"HSE06": -891.635}, "of_which_Kumagai_Oba_correction_eV": 0.024, "nearest_atoms": ["S 0.00 0.00 0.00", "C 1.70 0.06 -0.17", "Si -0.99 -1.49 0.89", "C -2.23 -0.20 0.00", "Si 1.27 1.74 0.63", "Si 1.27 -0.16 -1.99", "Si -1.93 1.58 0.62", "C -0.37 2.57 0.00"], "next_state_found": {"method": "HSE06, with r²SCAN's change to the finer mesh in its energy", "higher_by_eV": {"HSE06": 0.27}, "net_spin_μB": 1, "structure": "One S lies between the sites, with 1 C at 1.68 Å and 4 Si at 1.98 to 2.37 Å. Of the host's other atoms, these have drawn together: Si–Si from 3.08 to 2.47 Å and Si–Si from 3.08 to 2.49 Å. Of the host's other atoms, these have drawn apart: Si–C from 1.89 to 3.36 Å. Its largest moments, in μB, are 0.27 on Si."}}, {"method": "HSE06, with r²SCAN's change to the finer mesh in its energy", "charge": -2, "stable_for_fermi_levels_eV": null, "net_spin_μB": 0, "structure": "One S lies between the sites, with 2 C at 1.72 to 2.23 Å and 4 Si at 2.02 to 2.56 Å. Of the host's other atoms, these have drawn together: Si–Si from 3.08 to 2.42 Å, Si–Si from 3.08 to 2.57 Å and Si–Si from 3.08 to 2.46 Å. Of the host's other atoms, these have drawn apart: Si–C from 1.88 to 3.30 Å.", "energy_eV": {"HSE06": -888.164}, "of_which_Kumagai_Oba_correction_eV": 0.34}], "search": {"charges_tried": [-2, -1, 0, 1, 2, 3, 4, 5, 6], "r2SCAN_relaxations_in_the_small_cell": 596, "r2SCAN_relaxations_in_the_main_cell": 64, "HSE06_relaxations": 42}, "host_crystal": {"lattice": "relaxed in r²SCAN", "primitive_cell_Å": ["3.0775 0.0000 0.0000", "-1.5388 2.6652 0.0000", "0.0000 0.0000 10.0765"], "atoms_Å": ["Si 0.0000 0.0000 10.0762", "Si 0.0000 0.0000 5.0380", "Si 0.0000 1.7768 2.5194", "Si 1.5388 0.8884 7.5577", "C 0.0000 0.0000 1.8885", "C 0.0000 0.0000 6.9268", "C 0.0000 1.7768 4.4143", "C 1.5388 0.8884 9.4526"], "static_permittivity_in_r2SCAN_xx_yy_zz": [9.7, 9.7, 10.4], "supercells": {"small": {"atoms": 96, "nearest_image_Å": 10.7}, "main": {"atoms": 160, "nearest_image_Å": 12.3, "matrix": [[0, 4, 0], [2, -1, -1], [-5, -2, 0]], "k_point": [0.188, 0.145, 0.25]}, "large": {"atoms": 320, "nearest_image_Å": 15.9}}}, "notes_on_the_results": {"notes_with_values_in_HSE06_unless_they_name_another_method": ["S_C–C_i(+3) was, in r²SCAN, 1.14 eV lower with its parts further apart, which isn't counted.", "S_C–C_i(+3) has more of the host's atoms off their sites than at +2, so its further carriers may be held by the rearranged host as much as by the defect.", "S_C–C_i(+2) was, in r²SCAN, 0.63 eV lower with its parts further apart, which isn't counted.", "S_C–C_i(+2) was, in HSE06, 0.48 eV lower with its parts further apart, which isn't counted.", "S_C–C_i(0) is simply an interstitial S, since the C has taken the site back, so its binding is the gain from that exchange.", "S_C–C_i(-1) is simply an interstitial S, since the C has taken the site back, so its binding is the gain from that exchange.", "C_i(0) has another spin within 0.1 eV, so its spin is undecided."]}, "run_times": ["search of many r²SCAN relaxations, four at a time, in the small cell, 14 runs (96 to 97 atoms): 516 to 1,683 s each on 16 vCPUs (AMD EPYC).", "r²SCAN relaxation, in the main cell, 65 runs: 28 to 204 s each on 8 vCPUs (AMD EPYC, Intel Xeon).", "HSE06 band edges, in the primitive cell (8 atoms): 8 s on 32 vCPUs (AMD EPYC).", "r²SCAN band edges, in the primitive cell, 2 runs (8 atoms): 6 to 10 s each on 32 vCPUs (AMD EPYC).", "HSE06 relaxation, in the main cell, 43 runs: 5 to 16 s each on one H100.", "r²SCAN single point, in the main cell on 2×2×2 k-points, 44 runs: 21 to 240 s each on 16 vCPUs (AMD EPYC, Intel Xeon).", "r²SCAN single point, in the main cell, 20 runs: 20 to 50 s each on 8 vCPUs (AMD EPYC, Intel Xeon).", "r²SCAN relaxation, in the large cell: 31 s on 32 vCPUs (AMD EPYC).", "r²SCAN relaxation, in the large cell, 6 runs: 5 to 7 s each on one H100."]}